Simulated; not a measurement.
{"formula": "Cs2Ba2NpO6", "space_group": "C2/m", "property": "relaxed structure and formation energy", "method": {"name": "r²SCAN", "program": "dft", "known_error": "On compounds of Pa to Cm in our tests, with or without rVV10, it missed over 50 measured formation enthalpies by 0.07 to 0.08 eV per atom and 147 volumes by 2.2% on average."}, "notes": ["A learned potential took the relaxation's first steps, and DFT finished it. No distortion of lower symmetry was looked for, except any that an order of spins or orbitals brings, so the crystal may be unstable against one.", "The values with spin–orbit coupling rest on a further run, with no atom moved and the spins started along c. All the others leave it out. With Pa to Cm we haven't tested the coupling's effect on the formation energy against measurement, and it can differ much between functionals and between programs.", "The hull is built from a list of measured and predicted phases of these elements, in the same method. Most of those were relaxed by a learned potential and then loosely by DFT, which in a few left the potential's cell as it was.", "In our tests the cohesive energies of Th to Cm missed by up to 1 eV per atom.", "A label such as O1 counts that element's sites, in the structure's order.", "The formation energy is relative to bcc Cs, bcc Ba, α-Np and O₂ molecules.", "Our list of phases has no other structure of this formula, so none was compared.", "A partly filled 5f shell has several states in r²SCAN, and a calculation can end in one that is up to 0.1 eV per atom above the lowest, with another gap and another ranking of the magnetic orders.", "The moments on neptunium are the spins alone, without the orbital moment, which opposes the spin and is usually as large or larger. The real moments on neptunium, and their order, may be quite different, or they may vanish.", "Neptunium has no stable isotope, so this crystal is radioactive.", "With spin–orbit coupling a gap in r²SCAN is usually too narrow, so it needn't be nearer the real one than the gap without.", "r²SCAN can choose the wrong magnetic order, or give one to a crystal that really has none."], "caution": "Some of these results are doubtful; see the notes after them.", "structure": {"cell": {"a": 6.689, "b": 11.174, "c": 7.173, "beta": 106.1}, "sites": [["Cs", "4g", 0, 0.1684, 0], ["Ba", "4h", 0, 0.3377, 0.5], ["Np", "2c", 0, 0, 0.5], ["O", "4i", 0.2029, 0, 0.3262], ["O", "8j", 0.1808, 0.1373, 0.66]], "relaxed_in": "r²SCAN", "before_relaxation": {"source": "a calculated one from the Alexandria database", "space_group": "C2/m", "cell": {"a": 6.735, "b": 11.313, "c": 7.26, "beta": 105.32}, "sites": [["Cs", "4g", 0, 0.1649, 0], ["Ba", "4h", 0, 0.3372, 0.5], ["Np", "2c", 0, 0, 0.5], ["O", "4i", 0.2052, 0, 0.3267], ["O", "8j", 0.1783, 0.1364, 0.6597]]}}, "values": {"formation_energy_eV_per_atom": -2.733, "energy_above_hull_meV_per_atom": 28, "cohesive_energy_eV_per_atom": 5.17, "band_gap_eV": 2.24, "gap_is_direct": false, "least_direct_gap_eV": 2.25, "density_g_per_cm3": 5.63, "volume_Å3_per_atom": 23.42, "magnetic_order": "ferromagnetic", "kind_of_order_is_decided_in_this_method": false, "net_moment_μB_per_formula_unit": 1.0, "formation_energy_with_spin_orbit_eV_per_atom": -2.759, "band_gap_with_spin_orbit_eV": 1.9, "dimensions_of_bonding": 3, "is_polar": false, "nearest_neighbours_Å": {"Np–O": 2.08, "Ba–O": 2.65, "Cs–O": 3.02}, "neighbours": {"Cs": "6 O (2 at 3.02, 2 at 3.03 and 2 at 3.51 Å)", "Ba": "6 O (2 at 2.65, 2 at 2.70 and 2 at 2.72 Å)", "Np": "6 O (2 at 2.08 and 4 at 2.09 Å) [NpO₆ octahedron, angles 85 to 95°]", "O1": "1 Np at 2.08 Å, 2 Ba at 2.72 Å and 2 Cs at 3.02 Å", "O2": "1 Np at 2.09 Å, 2 Ba at 2.65 and 2.70 Å and 2 Cs at 3.03 and 3.51 Å"}, "shortest_distances_of_other_pairs_Å": {"Ba–Ba": 3.63, "Cs–Cs": 3.76, "Ba–Np": 3.77}, "lowest_mixture_of_other_formulas": [{"formula": "Ba3NpO6", "space_group": "P2_1/c", "share_of_atoms": 0.455, "formation_energy_eV_per_atom": -3.199, "structure_is_from": "our own calculations"}, {"formula": "Cs4NpO5", "space_group": "I4/m", "share_of_atoms": 0.455, "formation_energy_eV_per_atom": -2.324, "structure_is_by_analogy": true}, {"formula": "BaO", "space_group": "Fm-3m", "share_of_atoms": 0.091, "formation_energy_eV_per_atom": -2.759, "structure_is_from": "the Materials Project"}], "energy_above_that_mixture_meV_per_atom": 28}, "notes_on_the_results": {"notes": ["The lowest orders that were compared lie within 1 meV per magnetic atom of each other, so in this method the crystal would order only below about 10 K, if at all, unless other pairs of spins couple more strongly.", "Through its 6 O, Ba shares edges with 3 Ba and 3 Np. Through its 6 O, Np shares edges with 6 Ba. That count leaves out Cs.", "The magnetic order is undecided, since the lowest states are too close to rank with confidence.", "The band gap is indirect, from the zone-boundary point k = (0, 0, 0.5) to the zone-boundary point k = (0, 1, 0). Both edges of the gap belong to the majority spin. The least direct gap within one spin lies at Γ. r²SCAN puts the filled 5f levels of neptunium too high and the empty ones too low, so the real gap may be much wider than r²SCAN's, as it was by 1.5 to 2 eV in our tests of three dioxides. Here k is in the reciprocal axes of the conventional cell."]}, "run_times": {"relaxation_and_ground_state": ["The learned potential PET-OMat, first guess at the structure, which DFT may not use (11 atoms): 10 s on 4 vCPUs (AMD EPYC).", "r²SCAN single point, 10 runs: from 13 s (11 atoms, 32 k-points, light settings) to 77 s (22 atoms, 21 k-points, spin-polarised, light settings) on 4 vCPUs (Intel Xeon), summing to 6.8 min.", "r²SCAN single point, 11 runs (spin-polarised): from 20 s (22 atoms, 18 k-points, light settings) to 72 s (22 atoms, 96 k-points) on 16 vCPUs (Intel Xeon), summing to 7.3 min.", "r²SCAN relaxation (11 atoms, 32 k-points, spin-polarised, 6 steps): 45 s on 16 vCPUs (Intel Xeon).", "r²SCAN single point with band energies, 2 runs (11 atoms, 192 k-points, spin-polarised): 38 s (bands at 35 k-points) and 46 s (bands at 83 k-points) on 16 vCPUs (Intel Xeon).", "r²SCAN single point with band energies (11 atoms, 3×3×3 k-mesh, bands at 12 k-points, spin-polarised): 33 s on 4 vCPUs (Intel Xeon).", "r²SCAN+SOC single point with band energies, 2 runs (11 atoms, 3×3×3 k-mesh): 34 s (bands at 12 k-points) and 3.0 min (with a search for the band edges over many further k-points) on 16 vCPUs (Intel Xeon).", "Together these used 4.0 vCPU-hours."]}}